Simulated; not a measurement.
{"formula": "Ba2AuF6", "space_group": "Cmce", "property": "relaxed structure and formation energy", "method": {"name": "r²SCAN", "program": "dft", "known_error": "On oxides and halides in our tests, it missed measured formation enthalpies by 0.07 eV per atom and volumes by 1% on average. Its competing phases and elements may have used any of our builds. Put on one zero, their energies agreed within 0.13 meV per atom in nine of ten, but about one magnetic run in fifty ended in another state."}, "notes": ["A learned potential took the relaxation's first steps, and DFT finished it. No distortion of lower symmetry was looked for, except any that an order of spins or orbitals brings, so the crystal may be unstable against one.", "The values with spin–orbit coupling rest on a further run, with no atom moved and the spins started along c. All the others leave it out.", "The hull is built from a list of measured and predicted phases of these elements, in the same method. Most of those were relaxed by a learned potential and then loosely by DFT, which in a few left the potential's cell as it was.", "In our tests the cohesive energies of 22 transition metals missed by 0.4 eV per atom on average, and a compound carries its elements' errors in proportion.", "A label such as F1 counts that element's sites, in the structure's order.", "The formation energy is relative to bcc Ba, fcc Au and F₂ molecules.", "Our list of phases has no other structure of this formula, so none was compared.", "r²SCAN can choose the wrong magnetic order, or give one to a crystal that really has none."], "caution": "Some of these results are doubtful; see the notes after them.", "values": {"formation_energy_eV_per_atom": -3.102, "energy_above_hull_meV_per_atom": 79, "cohesive_energy_eV_per_atom": 4.52, "band_gap_eV": 1.19, "gap_is_direct": false, "least_direct_gap_eV": 2.77, "density_g_per_cm3": 6.38, "volume_Å3_per_atom": 16.94, "magnetic_order": "ferromagnetic", "kind_of_order_is_decided_in_this_method": false, "net_moment_μB_per_formula_unit": 1.0, "formation_energy_with_spin_orbit_eV_per_atom": -3.103, "band_gap_with_spin_orbit_eV": 1.12, "dimensions_of_bonding": 3, "is_polar": false, "nearest_neighbours_Å": {"Au–F": 2.07, "Ba–F": 2.62}, "neighbours": {"Ba": "11 F at 2.62 to 3.32 Å", "Au": "6 F (2 at 2.07, 2 at 2.12 and 2 at 2.82 Å) [AuF₄ square]", "F1": "1 Au at 2.07 Å and 5 Ba (1 at 3.07, 2 at 3.08 and 2 at 3.32 Å)", "F2": "4 Ba (2 at 2.62 and 2 at 2.64 Å)", "F3": "2 Au at 2.12 and 2.82 Å and 2 Ba at 2.77 Å"}, "shortest_distances_of_other_pairs_Å": {"Ba–Au": 3.89}, "lowest_mixture_of_other_formulas": [{"formula": "BaF2", "space_group": "Fm-3m", "share_of_atoms": 0.556, "formation_energy_eV_per_atom": -4.183, "structure_is_from": "the Materials Project"}, {"formula": "BaAu2F8", "space_group": "I-4", "share_of_atoms": 0.407, "formation_energy_eV_per_atom": -2.105, "structure_is_from": "the Materials Project"}, {"formula": "Au", "share_of_atoms": 0.037}], "energy_above_that_mixture_meV_per_atom": 79}, "structure": {"cell": {"a": 15.114, "b": 6.602, "c": 6.112}, "sites": [["Ba", "8d", 0.3403, 0, 0], ["Au", "4a", 0, 0, 0], ["F", "8d", 0.137, 0, 0], ["F", "8e", 0.25, 0.2484, 0.25], ["F", "8f", 0, 0.1891, 0.5869]], "relaxed_in": "r²SCAN", "before_relaxation": {"source": "a guess, made by putting other elements into another crystal's structure, and relaxing or resizing it with learned potentials", "space_group": "Cmce", "cell": {"a": 15.05, "b": 6.58, "c": 6.162}, "sites": [["Ba", "8d", 0.3405, 0, 0], ["Au", "4a", 0, 0, 0], ["F", "8d", 0.1379, 0, 0], ["F", "8e", 0.25, 0.2488, 0.25], ["F", "8f", 0, 0.1867, 0.5877]]}}, "notes_on_the_results": {"notes": ["Another state ties with parallel spins, which are shown by convention.", "Through its 11 F, Ba shares faces with 8 Ba, edges with 1 Ba and 4 Au, and corners with 4 Ba and 1 Au. Through its 6 F, Au shares edges with 8 Ba, and corners with 2 Ba and 4 Au (Au–F–Au 131°).", "The relaxed crystal is itself among the listed phases, one built by analogy with a form of Ba₂CuF₆.", "The magnetic order is undecided, since the lowest states are too close to rank with confidence.", "The band gap runs from the top of the valence bands at the zone-boundary point k = (0.5, 0.5, 0.5) in the majority spin to the bottom of the conduction bands at a point near k = (1, 0, 0.33) in the other. The least direct gap within one spin lies at the zone-boundary point k = (1, 0, 0). Here k is in the reciprocal axes of the conventional cell.", "Without a U, the gap in r²SCAN of a compound with moments on an open d shell can be several times too narrow."]}, "run_times": {"relaxation_and_ground_state": ["The learned potential PET-MAD, first guess at the structure, which DFT may not use (18 atoms): 8 s on 4 vCPUs (AMD EPYC).", "r²SCAN single point, 10 runs: from 12 s (18 atoms, 24 k-points, light settings) to 30 s (36 atoms, 12 k-points, spin-polarised, light settings) on 4 vCPUs (AMD EPYC), summing to 3.4 min.", "r²SCAN single point, 4 runs (spin-polarised): from 11 s (36 atoms, 18 k-points, light settings) to 24 s (36 atoms, 60 k-points) on 16 vCPUs (AMD EPYC), summing to 68 s.", "r²SCAN relaxation (18 atoms, 36 k-points, spin-polarised, 6 steps): 16 s on 16 vCPUs (AMD EPYC).", "r²SCAN single point with band energies, 4 runs (18 atoms, spin-polarised): from 9 s (24 k-points, bands at 19 k-points) to 16 s (120 k-points, bands at 27 k-points) on 16 vCPUs (AMD EPYC), summing to 48 s.", "r²SCAN+SOC single point with band energies (18 atoms, 24 k-points, bands at 19 k-points): 23 s on 16 vCPUs (AMD EPYC).", "Together these used 56 vCPU-minutes."]}}